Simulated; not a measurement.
{"formula": "Co3Pt5", "space_group": "Cmmm", "property": "surface energy and work function", "of": {"face": "(2 2 1)", "termination": "Co3Pt5, with Co3Pt5 at 2.21 Å beneath it as cut"}, "method": {"name": "r²SCAN on a slab", "program": "dft", "known_error": "In our r²SCAN tests on four faces of Fe and Ni, work functions were 0.25 to 1.0 eV too low, and Fe's mean surface energy matched measurement; other magnets' are untested."}, "notes": ["The slab was started in the crystal's magnetic order, and no other was tried at the face.", "The surface stress is rough: in our test on one face of a metal, it went from 0.8 to 1.9 N/m with the mesh and the thickness.", "The moments are sizes, for each element's outermost atoms, however deep those lie. Each is within a sphere whose radius is about 0.4 of its atom's shortest bond, so a change in that bond at the face changes the value by that alone.", "The cut breaks 27.6 Co–Pt (2.63 to 2.78 Å), 15.8 Pt–Pt (2.71 to 2.77 Å) and 3.9 Co–Co (2.71 Å) bonds per nm², for the two new faces together.", "The slab is bare and stoichiometric. A learned potential (PET-OMat) chose its cut and starting positions, from which r²SCAN relaxed it. A reconstruction may have been missed, and no other thickness was tried.", "The values leave out spin–orbit coupling.", "The remaining notes are on the crystal's structure and ground state.", "r²SCAN puts the magnetic metals Cr, Fe and Co too low in energy beside many of their compounds, so one that has been made can seem unstable, most of all where that element is among its competing phases.", "r²SCAN can give a metal moments that are too large, or that the real one lacks, and can choose the wrong order."], "caution": "The crystal's structure or ground state is in some doubt; see the notes after the results.", "values": {"surface_energy_J_per_m2": 1.74, "work_function_eV": 5.18, "tensile_surface_stress_averaged_over_directions_N_per_m": 3.0, "outer_atoms_move_out_from_slab_middle_A": {"Pt": -0.01, "Co": -0.08}, "moment_within_spheres_of_topmost_atoms_μB": {"Pt": 0.3, "Co": 2.25}, "their_moment_within_spheres_in_the_crystal_μB": {"Pt": 0.37, "Co": 2.24}}, "structure": {"cell": {"a": 7.619, "b": 7.713, "c": 3.814}, "sites": [["Co", "2a", 0, 0, 0], ["Co", "4j", 0, 0.25, 0.5], ["Pt", "2b", 0.5, 0, 0], ["Pt", "4e", 0.25, 0.25, 0], ["Pt", "4h", 0.2369, 0, 0.5]], "relaxed_in": "r²SCAN", "starting_structure": "a calculated one, made by putting other elements into a structure from the Materials Project or the Crystallography Open Database and relaxing it with the learned potential PET-OMat", "slab": {"atoms": 40, "thickness_A": 11.0, "surface_cell": {"a": 5.42, "b": 9.36, "gamma": 89.6}}}, "ground_state": {"method": "r²SCAN", "program": "dft", "energy_above_hull_meV_per_atom": 16, "magnetic_order": "ferromagnetic"}, "notes_on_the_results": {"notes": ["The remaining notes are on the crystal's structure and ground state.", "Another structure of this formula, one from Alexandria in space group P4/mmm, lies 16 meV per atom below the crystal.", "Spin–orbit coupling takes the ground state's density of states at the Fermi level from 0.62 to 0.81 per eV per atom. So large a change may come from a sharp peak, and is then unreliable."]}, "run_times": {"this_property": ["The learned potential PET-OMat, first guess at the structure, which DFT may not use (8 atoms): 7 s on 4 vCPUs (Intel Xeon).", "The learned potential PET-OMat, screening and relaxations of candidate slabs, 3 runs (at most 96 atoms): from 36 s (1 face) to 3.4 min (12 faces) on 16 vCPUs (AMD EPYC), summing to 4.7 min.", "r²SCAN relaxation in a fixed cell, 4 runs (spin-polarised, cell with vacuum): from 81 s (24 atoms, 50 k-points, 5 steps) to 3.9 min (32 atoms, 35 k-points, 7 steps) on 16 vCPUs, summing to 9.6 min.", "r²SCAN single point, 7 runs (spin-polarised): from 47 s (8 atoms, 1,800 k-points) to 4.3 min (40 atoms, 60 k-points, cell with vacuum) on 16 vCPUs (AMD EPYC), summing to 15 min.", "r²SCAN single point (8 atoms, 1,800 k-points, spin-polarised): 4.1 min on 4 vCPUs (AMD EPYC).", "Together these used 8.1 vCPU-hours.", "These runs were for 4 cuts of its faces together."]}}